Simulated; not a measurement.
{"formula": "Mg6GeO8", "space_group": "Fm-3m", "property": "relaxed structure and formation energy", "method": {"name": "r²SCAN", "program": "dft", "known_error": "On oxides and halides in our tests, it missed measured formation enthalpies by 0.07 eV per atom and volumes by 1% on average. Its competing phases and elements may have used one too. Put on one zero, their energies agreed within 0.13 meV per atom in nine of ten, but about one magnetic run in fifty ended in another state."}, "notes": ["A learned potential took the relaxation's first steps, and DFT finished it. No distortion of lower symmetry was looked for, except any that an order of spins or orbitals brings, so the crystal may be unstable against one.", "The hull is built from a list of measured and predicted phases of these elements, in the same method. Most of those were relaxed by a learned potential and then loosely by DFT, which in a few left the potential's cell as it was.", "A label such as O1 counts that element's sites, in the structure's order.", "The formation energy is relative to hcp Mg, diamond Ge and O₂ molecules.", "Our list of phases has no other structure of this formula, so none was compared.", "The gap in r²SCAN is typically 20 to 30% too narrow, by our tests."], "values": {"formation_energy_eV_per_atom": -2.772, "energy_above_hull_meV_per_atom": 11, "cohesive_energy_eV_per_atom": 5.23, "band_gap_eV": 5.15, "gap_is_direct": true, "least_direct_gap_eV": 5.15, "density_g_per_cm3": 3.9, "volume_Å3_per_atom": 9.83, "magnetic_order": "none", "dimensions_of_bonding": 3, "is_polar": false, "nearest_neighbours_Å": {"Ge–O": 1.91, "Mg–O": 2.1}, "neighbours": {"Mg": "6 O (2 at 2.10 and 4 at 2.11 Å) [MgO₆ octahedron, angles 80 to 100°]", "Ge": "6 O at 1.91 Å [GeO₆ octahedron]", "O1": "6 Mg at 2.10 Å", "O2": "1 Ge at 1.91 Å and 4 Mg at 2.11 Å"}, "shortest_distances_of_other_pairs_Å": {"Mg–Mg": 2.97, "Mg–Ge": 2.97}, "lowest_mixture_of_other_formulas": [{"formula": "MgO", "space_group": "Fm-3m", "share_of_atoms": 0.533, "formation_energy_eV_per_atom": -2.973, "structure_is_from": "the Materials Project"}, {"formula": "Mg2GeO4", "space_group": "Fd-3m", "share_of_atoms": 0.467, "formation_energy_eV_per_atom": -2.568, "structure_is_from": "the Materials Project"}], "energy_above_that_mixture_meV_per_atom": 11}, "structure": {"cell": {"a": 8.386}, "sites": [["Mg", "24d", 0, 0.25, 0.25], ["Ge", "4a", 0, 0, 0], ["O", "8c", 0.25, 0.25, 0.25], ["O", "24e", 0.2274, 0, 0]], "relaxed_in": "r²SCAN", "before_relaxation": {"source": "a calculated one from the Alexandria database", "space_group": "Fm-3m", "cell": {"a": 8.49}, "sites": [["Mg", "24d", 0, 0.25, 0.25], ["Ge", "4a", 0, 0, 0], ["O", "8c", 0.25, 0.25, 0.25], ["O", "24e", 0.228, 0, 0]]}}, "notes_on_the_results": {"notes": ["Through its 6 O, Mg shares edges with 8 Mg and 2 Ge, and corners with 6 Mg (Mg–O–Mg 170 to 180°). Through its 6 O, Ge shares edges with 12 Mg.", "The relaxed crystal is itself among the listed phases, one from Alexandria.", "No moments survive from a start with parallel spins.", "The band gap is direct, at Γ."]}, "run_times": {"relaxation_and_ground_state": ["The learned potential PET-MAD, first guess at the structure, which DFT may not use (15 atoms): 15 s on 4 vCPUs (AMD EPYC).", "r²SCAN single point, 2 runs (15 atoms): 4 s (7×7×7 k-mesh) and 8 s (4×4×4 k-mesh, spin-polarised) on 4 vCPUs (Intel Xeon).", "r²SCAN relaxation (15 atoms, 4×4×4 k-mesh, 5 steps): 8 s on 4 vCPUs (Intel Xeon Platinum 8259CL).", "r²SCAN single point with band energies, 3 runs (15 atoms, 4×4×4 k-mesh): from 5 s (bands at 11 k-points) to 6 s (bands at 9 k-points) on 4 vCPUs (AMD EPYC), summing to 17 s.", "Together these used 3.5 vCPU-minutes."]}}